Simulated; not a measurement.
{"material": "amorphous SiO₂/largely crystalline HfO₂ with an oxide layer of 75% Nb and 25% Te", "family": "dipole layers between amorphous silica and largely crystalline hafnia", "design": {"dopant": "Te", "codopant": "Nb", "share": 75}, "added_cations_1e14_per_cm2": {"Nb": 5.44, "Te": 1.81}, "method": "Learned potentials made this structure. NEP89 quenched the two films, and PET-MAD relaxed them, and then, with every mass set to 25 u, melted the middle of the stack at 5000 K, held it at 3200 K for 4.5 ps, cooled it to 1400 K in 9 ps and then to 100 K, and relaxed it. r²SCAN at 500 eV (PAW, Γ point, dipole correction) then relaxed it for up to 12 steps, towards 0.12 eV/Å. Atoms tagged 0 stayed where the potentials put them, and those tagged 2 moved as one body. The undoped stacks' and crystalline oxides' values were calculated beforehand in the DFT code, with the same PAW files. A threshold shift is the vacuum step of a blank, which is the same stack with a layer of HfO₂, less this stack's.", "check_against_measurements": "This method missed its check: for six elements, differences between mean shifts were 0.32 V off, where 0.25 was allowed and predicting no change gives 0.44. That supports a large change's direction, and not its size. The other quantities are unchecked. No measured shift was compared for Nb. No measured shift was compared for Te.", "limits": "There is no silicon channel, gate metal or fixed charge, and the layer was put at the interface by hand. The potentials have no explicit long-range electrostatics. PET-MAD's energies favour large dipoles more than r²SCAN's do, so it probably exaggerates differences between layers. The slab's free faces can set its gap. The melt's height is fixed by an assumed volume for each oxide, which the added thickness mostly repeats.", "note": "This is one small glass. Its step scatters from glass to glass by 0.6 to 1.2 V, depending on the layer, so only the mean of many is a prediction. A state's shares are as the DFT code divides it among the atoms, and another division would give other shares.", "zero_of_the_shifts": "The blank only adds HfO₂ to HfO₂, which should shift nothing, yet its vacuum step lies 0.26 ± 0.05 V from that of the stack with no layer, for an unknown cause. So the zero of these shifts is unsure by about that much, and those from the blank were mostly more negative than the measured ones.", "threshold_shift_of_all_cells_V": {"mean": -0.487, "standard_error": 0.064, "cells": 126, "mean_from_the_stack_with_no_layer": -0.21}, "r2SCAN": {"vacuum_step_hafnia_less_silica_eV": -1.531, "slab_gap_eV": 3.098, "highest_filled_state_shares": {"O": 0.93, "Si": 0.0, "Hf": 0.03, "Nb": 0.01, "Te": 0.03}, "lowest_empty_state_shares": {"O": 0.32, "Si": 0.0, "Hf": 0.05, "Nb": 0.63, "Te": 0.0}, "threshold_shift_V": 0.565, "largest_force_left_eV_per_angstrom": 0.091, "dopants": {"Nb": {"effective_coordination_number": 4.59, "oxygen_bond_angstrom": 1.917, "share_of_its_oxygens_on_Si": 0.17, "share_of_its_oxygens_on_Hf": 0.46}, "Te": {"effective_coordination_number": 3.73, "oxygen_bond_angstrom": 1.971, "share_of_its_oxygens_on_Si": 0.12, "share_of_its_oxygens_on_Hf": 0.62}}, "Si_O_Si_bridges": 45, "oxygens_on_one_Si": 6, "O_O_bonds": 0}, "HSE06_on_that_structure": {"vacuum_step_hafnia_less_silica_eV": -1.669, "slab_gap_eV": 4.13}, "structure_from_the_learned_potentials": {"cell_angstrom": [10.5, 10.5, 30.0], "elements": "O Si Si Si O O O Si O O O O O O O Si O O Si Si O O Si O O Si O O Si O Si O Si O Si O O O Si O O O O O Si Si O O O Si O O O O Si O O Si O O O O O Si O Si O Si Si Si O O O O Hf O O O Hf Hf O Hf O Hf Hf O O Hf O O O O Hf O O O O Hf Hf O O O Hf O O Hf O O O O Hf O Hf Hf O O Hf Hf Hf O O O O O O O O O Hf O O Hf Hf Hf Hf O O O O Hf O O O O Nb O Te O O O O O Nb O O O O O O O Nb O Nb O Te O O Nb O Nb O", "tags": "000101011001010100111011011100010111100000010000100101010111101011000101121212111112222212121112122222221121222112121211212212111121221211222111111111111111111111111111111", "positions_angstrom": [[7.743, 0.365, 5.661], [9.655, 6.299, 8.28], [7.18, 1.645, 6.536], [9.004, 7.17, 11.322], [1.966, 5.513, 5.863], [2.981, 3.981, 9.888], [10.245, 7.582, 7.495], [3.096, 8.187, 9.627], [1.21, 10.294, 11.408], [6.762, 8.245, 5.467], [7.498, 1.3, 8.114], [9.645, 0.062, 9.919], [8.402, 5.485, 7.629], [4.728, 4.235, 17.096], [0.429, 5.288, 8.202], [1.627, 10.369, 13.024], [3.124, 0.401, 6.888], [3.268, 7.054, 7.626], [1.404, 6.901, 11.582], [4.609, 6.161, 13.436], [8.076, 6.217, 12.244], [9.973, 4.476, 5.91], [7.603, 6.375, 13.792], [3.649, 5.92, 14.711], [5.882, 6.712, 7.454], [0.977, 2.629, 12.472], [8.463, 8.67, 11.449], [7.083, 10.313, 10.24], [1.796, 0.036, 7.758], [5.55, 1.588, 6.337], [4.544, 6.226, 8.212], [1.785, 7.344, 10.082], [3.195, 3.532, 8.304], [9.168, 6.678, 9.781], [2.898, 4.437, 11.454], [2.366, 7.679, 12.602], [10.139, 3.314, 13.075], [1.057, 1.199, 8.652], [6.973, 10.341, 8.663], [4.412, 6.795, 5.327], [4.245, 4.676, 7.83], [9.366, 8.758, 5.476], [4.045, 2.17, 8.413], [4.141, 5.253, 12.128], [7.913, 9.271, 6.056], [8.308, 4.665, 6.232], [7.144, 5.593, 5.428], [2.264, 9.379, 8.803], [8.485, 5.579, 14.923], [2.872, 6.86, 6.048], [5.365, 10.351, 8.305], [4.362, 6.998, 9.625], [7.734, 9.245, 7.705], [3.799, 9.034, 10.83], [6.051, 6.814, 5.842], [0.566, 2.233, 10.942], [7.751, 3.126, 6.206], [8.499, 10.208, 11.02], [3.235, 10.076, 13.093], [10.428, 7.24, 12.043], [0.965, 9.455, 14.214], [1.903, 3.441, 7.292], [6.118, 5.79, 13.894], [0.908, 4.65, 6.769], [1.549, 5.313, 11.623], [3.65, 8.669, 12.392], [0.64, 10.018, 6.786], [0.274, 8.526, 6.295], [4.538, 0.976, 7.455], [0.564, 0.794, 10.216], [1.712, 7.989, 5.658], [8.682, 0.782, 12.186], [8.698, 0.677, 20.736], [2.142, 5.846, 22.851], [9.959, 2.395, 20.517], [10.115, 2.351, 22.645], [8.556, 5.86, 18.999], [2.143, 9.346, 22.854], [1.974, 4.151, 19.07], [4.564, 5.863, 20.542], [7.675, 0.492, 17.401], [9.91, 5.846, 20.579], [1.464, 0.255, 17.088], [3.608, 9.345, 24.252], [6.273, 0.602, 23.15], [7.388, 2.353, 22.852], [4.86, 5.851, 22.668], [6.273, 7.6, 23.15], [3.246, 5.92, 18.916], [4.903, 0.599, 24.624], [7.702, 7.325, 17.101], [7.719, 4.102, 24.668], [9.882, 9.314, 20.581], [3.474, 4.056, 20.588], [8.72, 4.078, 20.784], [7.385, 9.352, 22.855], [4.631, 7.395, 17.237], [3.608, 2.345, 24.252], [8.865, 2.35, 24.232], [10.157, 7.6, 24.599], [7.717, 0.603, 24.667], [10.114, 5.849, 22.645], [3.607, 5.845, 24.25], [4.86, 9.351, 22.668], [0.741, 7.602, 20.996], [1.939, 0.571, 19.124], [2.46, 7.595, 24.668], [6.087, 2.331, 16.026], [2.46, 4.095, 24.668], [4.904, 7.597, 24.625], [1.028, 0.595, 23.133], [5.981, 7.672, 20.983], [1.973, 7.593, 19.237], [1.028, 4.095, 23.13], [6.123, 2.36, 19.058], [2.46, 0.595, 24.673], [7.251, 4.154, 19.423], [8.865, 5.849, 24.232], [3.472, 5.779, 16.692], [0.738, 4.088, 20.967], [10.159, 4.097, 24.6], [5.965, 9.335, 18.954], [10.156, 0.6, 24.6], [4.904, 4.099, 24.626], [8.713, 7.562, 20.79], [4.861, 2.352, 22.669], [6.031, 0.549, 20.91], [2.033, 4.456, 17.112], [4.589, 9.345, 20.499], [3.285, 9.299, 18.799], [2.143, 2.344, 22.854], [7.268, 7.577, 19.318], [1.028, 7.596, 23.13], [8.864, 9.35, 24.232], [4.614, 2.368, 20.458], [7.387, 5.851, 22.853], [0.731, 5.881, 19.092], [5.958, 4.062, 21.032], [7.718, 7.6, 24.667], [6.273, 4.101, 23.151], [10.113, 9.35, 22.645], [3.248, 9.322, 15.767], [0.735, 0.61, 20.939], [0.82, 2.352, 19.035], [4.59, 9.241, 16.984], [9.788, 8.942, 16.301], [8.856, 5.839, 16.818], [3.446, 7.635, 20.736], [1.141, 1.345, 13.467], [4.644, 0.682, 17.44], [7.681, 4.312, 17.272], [6.06, 5.844, 19.206], [7.36, 0.527, 19.36], [4.815, 7.762, 13.034], [6.165, 9.345, 15.963], [8.516, 2.349, 18.85], [0.746, 9.321, 19.122], [7.294, 2.936, 13.396], [1.752, 7.593, 17.074], [3.467, 0.649, 20.566], [8.013, 9.243, 15.572], [8.396, 9.363, 19.157], [8.73, 2.07, 13.629], [9.055, 2.493, 15.612], [4.17, 2.417, 16.718], [3.323, 2.429, 18.617], [2.496, 3.194, 12.422], [7.741, 2.322, 16.828], [8.254, 0.27, 14.662], [1.218, 9.208, 16.13], [7.831, 7.948, 14.226]]}, "structure_after_r2SCAN": {"cell_angstrom": [10.5, 10.5, 30.0], "elements": "O Si Si Si O O O Si O O O O O O O Si O O Si Si O O Si O O Si O O Si O Si O Si O Si O O O Si O O O O O Si Si O O O Si O O O O Si O O Si O O O O O Si O Si O Si Si Si O O O O Hf O O O Hf Hf O Hf O Hf Hf O O Hf O O O O Hf O O O O Hf Hf O O O Hf O O Hf O O O O Hf O Hf Hf O O Hf Hf Hf O O O O O O O O O Hf O O Hf Hf Hf Hf O O O O Hf O O O O Nb O Te O O O O O Nb O O O O O O O Nb O Nb O Te O O Nb O Nb O", "tags": "000101011001010100111011011100010111100000010000100101010111101011000101121212111112222212121112122222221121222112121211212212111121221211222111111111111111111111111111111", "positions_angstrom": [[7.743, 0.365, 5.661], [9.655, 6.299, 8.28], [7.18, 1.645, 6.536], [8.942, 7.113, 11.302], [1.966, 5.513, 5.863], [2.925, 3.932, 9.871], [10.245, 7.582, 7.495], [3.063, 8.168, 9.627], [1.183, 10.257, 11.357], [6.762, 8.245, 5.467], [7.498, 1.3, 8.114], [9.638, -0.025, 9.863], [8.402, 5.485, 7.629], [4.354, 4.071, 17.016], [0.429, 5.288, 8.202], [1.529, 10.307, 12.978], [3.124, 0.401, 6.888], [3.268, 7.054, 7.626], [1.327, 6.85, 11.544], [4.494, 6.078, 13.375], [7.976, 6.134, 12.151], [9.973, 4.476, 5.91], [7.457, 6.282, 13.68], [3.497, 5.804, 14.611], [5.882, 6.712, 7.454], [0.89, 2.567, 12.47], [8.411, 8.613, 11.424], [7.076, 10.303, 10.24], [1.796, 0.036, 7.758], [5.55, 1.588, 6.337], [4.544, 6.226, 8.212], [1.736, 7.333, 10.062], [3.195, 3.532, 8.304], [9.158, 6.655, 9.768], [2.8, 4.383, 11.421], [2.294, 7.598, 12.58], [10.05, 3.244, 13.073], [1.057, 1.199, 8.652], [6.973, 10.341, 8.663], [4.412, 6.795, 5.327], [4.245, 4.676, 7.83], [9.366, 8.758, 5.476], [4.045, 2.17, 8.413], [4.049, 5.208, 12.051], [7.913, 9.271, 6.056], [8.308, 4.665, 6.232], [7.144, 5.593, 5.428], [2.264, 9.379, 8.803], [8.362, 5.487, 14.787], [2.872, 6.86, 6.048], [5.365, 10.351, 8.305], [4.338, 6.99, 9.626], [7.734, 9.245, 7.705], [3.748, 8.996, 10.853], [6.051, 6.814, 5.842], [0.484, 2.182, 10.937], [7.751, 3.126, 6.206], [8.502, 10.14, 10.98], [3.127, 9.997, 13.112], [10.356, 7.169, 12.042], [0.753, 9.366, 14.071], [1.903, 3.441, 7.292], [5.991, 5.656, 13.814], [0.908, 4.65, 6.769], [1.452, 5.261, 11.547], [3.567, 8.607, 12.403], [0.64, 10.018, 6.786], [0.274, 8.526, 6.295], [4.538, 0.976, 7.455], [0.526, 0.76, 10.183], [1.712, 7.989, 5.658], [8.759, 0.686, 12.154], [8.278, 0.564, 20.549], [1.708, 5.731, 22.648], [9.536, 2.28, 20.314], [9.682, 2.236, 22.441], [8.138, 5.718, 18.829], [1.709, 9.232, 22.651], [1.565, 4.022, 18.855], [4.154, 5.744, 20.345], [7.266, 0.385, 17.206], [9.502, 5.72, 20.382], [1.15, 0.174, 16.908], [3.175, 9.23, 24.048], [5.839, 0.487, 22.946], [6.955, 2.238, 22.649], [4.427, 5.736, 22.464], [5.839, 7.485, 22.947], [2.84, 5.801, 18.74], [4.47, 0.484, 24.421], [7.434, 7.202, 16.926], [7.285, 3.987, 24.465], [9.476, 9.199, 20.368], [3.054, 3.93, 20.378], [8.293, 3.946, 20.59], [6.952, 9.237, 22.651], [4.291, 7.277, 17.147], [3.175, 2.23, 24.048], [8.432, 2.236, 24.029], [9.724, 7.486, 24.396], [7.284, 0.488, 24.464], [9.68, 5.735, 22.441], [3.174, 5.73, 24.046], [4.427, 9.236, 22.465], [0.32, 7.485, 20.793], [1.539, 0.47, 18.934], [2.027, 7.48, 24.464], [5.706, 2.252, 15.791], [2.027, 3.981, 24.464], [4.47, 7.482, 24.421], [0.595, 0.481, 22.929], [5.567, 7.568, 20.776], [1.571, 7.478, 19.045], [0.595, 3.98, 22.926], [5.707, 2.233, 18.859], [2.026, 0.48, 24.469], [6.83, 4.031, 19.223], [8.432, 5.734, 24.029], [3.157, 5.656, 16.559], [0.316, 3.976, 20.765], [9.725, 3.982, 24.397], [5.568, 9.236, 18.762], [9.722, 0.485, 24.397], [4.47, 3.984, 24.422], [8.299, 7.448, 20.578], [4.428, 2.237, 22.465], [5.62, 0.435, 20.713], [1.667, 4.366, 16.912], [4.173, 9.228, 20.308], [2.895, 9.197, 18.62], [1.71, 2.229, 22.65], [6.87, 7.46, 19.113], [0.594, 7.482, 22.926], [8.431, 9.235, 24.029], [4.195, 2.25, 20.259], [6.954, 5.736, 22.649], [0.317, 5.762, 18.889], [5.534, 3.94, 20.828], [7.285, 7.485, 24.463], [5.839, 3.986, 22.947], [9.68, 9.235, 22.441], [2.928, 9.175, 15.645], [0.311, 0.491, 20.734], [0.397, 2.244, 18.836], [4.277, 9.121, 16.854], [9.477, 8.914, 16.122], [8.564, 5.69, 16.693], [3.03, 7.518, 20.55], [1.096, 1.284, 13.454], [4.318, 0.588, 17.225], [7.307, 4.201, 17.068], [5.658, 5.729, 19.024], [6.951, 0.426, 19.169], [4.726, 7.685, 13.036], [5.826, 9.17, 15.791], [8.095, 2.219, 18.657], [0.343, 9.199, 18.909], [7.174, 2.873, 13.165], [1.406, 7.461, 16.896], [3.055, 0.536, 20.391], [7.69, 9.187, 15.432], [7.994, 9.259, 18.952], [8.59, 2.017, 13.53], [8.773, 2.419, 15.526], [3.794, 2.29, 16.518], [2.905, 2.269, 18.419], [2.398, 3.163, 12.411], [7.354, 2.21, 16.613], [7.883, 0.233, 14.535], [0.91, 9.103, 15.982], [7.618, 7.858, 14.106]]}, "run_times": ["melt and quench of 2 cells with the learned potential PET-MAD, 64 runs (171 atoms): 3,088 to 7,959 s each on 4 vCPUs (AMD EPYC, Intel Xeon).", "r²SCAN relaxation, 128 runs (171 atoms): 127 to 1,144 s each on 16 vCPUs (AMD EPYC, Intel Xeon).", "HSE06 single point, 4 runs (171 atoms): 452 to 833 s each on 16 vCPUs (AMD EPYC, Intel Xeon)."]}